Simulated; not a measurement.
{"material": "amorphous Sn₅₅In₂₆Al₁₉ oxide", "family": "amorphous oxide semiconductors", "design": {"base": "Sn", "second": "Al", "second_percent": 19, "third": "In", "third_percent": 26, "fourth": null, "fourth_percent": 0}, "nominal_atomic_percent": {"Al": 6.85, "In": 9.37, "O": 63.96, "Sn": 19.82}, "method": "One cell of this glass, which learned potentials quenched from the melt and DFT then relaxed. One cell's values scatter about the glass's. Springs kept the hot anions from pairing. So fast a quench leaves more disorder than a real glass has, and the composition may really crystallise or unmix. VASP then calculated the cells in r²SCAN+rVV10 at one k-point, without spin. A cell counts as relaxed if no force is over 0.15 eV/Å. A learned potential proposes how the ions follow a strain or a field, and directions in which it slides are pinned. That can leave one cell's modulus a fifth too high. The moduli are Voigt's averages, an upper bound. Neighbours are counted within 1.32 times the cation's usual distance to its three nearest anions, and their means are over the cations. The mean bond length averages each kind of bond's median. The formation energy is from the elements' crystals and molecules, whose runs had their own cutoff and k-meshes, with no correction. The electrons' responses are plain r²SCAN's. ε∞ is from our DFT code, by perturbation theory on a 3×3×3 mesh, with the cells as VASP had relaxed them. The ions' part of κ is VASP's, with Born charges from a finite field at one k-point. The spectrum is VASP's, of independent electrons on a 3×3×3 mesh, with the empty bands raised by HSE06's shift. Tauc's line is fitted where α is 30,000 to 200,000 per cm, and no gap is given where it ends well below the cells' lowest transitions. The index is at 633 nm, from our DFT code's ε∞, with that spectrum's dispersion.", "check_against_measurements": {"summary": "Against measurements on dense films and bulk glasses of oxides and oxynitrides, this method's mean error, and its root-mean-square error in a change, were: density 1% low and 5% (45 cases); Young's modulus 18% low and 21% (29 cases); index 1% high and 3% (34 cases); dielectric constant κ 3% low and 37% (76 cases); Tauc gap 13% low and 23% (31 cases, and 1 with no value). Over amorphous materials of all sorts, they were 1% high and 2% for 50 bond lengths, and 1% high and 13% for 53 coordination numbers. No formation energy or thermal conductivity was compared. Those cases had ε∞ from VASP's finite field at one k-point, so the index and κ with our DFT code's ε∞ haven't been compared with measurements.", "properties": {"density": {"bar": "met", "least_change_taken_as_resolved": "12%"}, "Young's modulus": {"bar": "missed, with an error in a change of 21% (23% among films), against a bar of 11% and 64% for predicting no change", "least_change_taken_as_resolved": "26%"}, "refractive index": {"bar": "missed, with an error in a change of 4.1% among films, against a bar of 3.5% and 19% for predicting no change", "least_change_taken_as_resolved": "7%"}, "dielectric constant κ": {"bar": "missed, with an error in a change of 37% (45% among films), against a bar of 15% and 90% for predicting no change", "least_change_taken_as_resolved": "57%"}, "mean bond length": {"bar": "missed, with an error in a change of 2.7% among films, against a bar of 2% and 22% for predicting no change", "least_change_taken_as_resolved": "4%"}, "mean coordination number": {"bar": "missed, with an error in a change of 13% (15% among films), against a bar of 10% and 69% for predicting no change", "least_change_taken_as_resolved": "17%"}}}, "atoms_in_the_cell": {"Al": 6, "In": 10, "O": 64, "Sn": 20}, "density_g_per_cm3": 6.361, "youngs_modulus_gpa": 141.952, "mean_coordination": 5.639, "mean_bond_length_angstrom": 2.057, "formation_energy_ev_per_atom": -1.994, "static_dielectric_constant": 14.507, "refractive_index": 2.094, "bulk_modulus_gpa": 134.017, "shear_modulus_gpa": 53.629, "electronic_dielectric_constant": 4.183, "hse06_gap_between_levels_at_gamma_ev": 2.473, "failures": [], "structure_from_the_learned_potential": {"cubic_cell_side_angstrom": 10.716, "positions_angstrom": {"Al": [[10.627, 7.075, 1.052], [7.101, 3.02, 10.472], [5.728, 6.586, 5.29], [4.97, 7.668, 7.71], [7.696, 6.098, 1.296], [7.368, 3.856, 5.751]], "In": [[2.609, 3.214, 1.767], [8.014, 0.974, 3.869], [2.743, 8.699, 5.272], [3.081, 2.403, 5.146], [8.867, 5.863, 4.118], [10.542, 2.857, 4.063], [1.99, 0.083, 2.85], [0.56, 9.899, 9.576], [10.119, 8.983, 3.597], [10.715, 7.065, 7.125]], "O": [[0.599, 3.312, 9.045], [2.982, 3.492, 10.467], [7.657, 4.899, 2.635], [7.95, 9.962, 1.742], [3.1, 7.512, 3.52], [3.509, 10.487, 4.262], [5.463, 3.406, 9.652], [2.535, 5.204, 2.344], [1.118, 1.005, 10.562], [7.047, 10.554, 6.47], [6.114, 0.086, 3.55], [9.166, 2.11, 2.583], [10.692, 4.927, 3.861], [6.458, 3.576, 7.143], [9.492, 5.729, 1.005], [1.181, 8.198, 8.383], [4.324, 6.469, 6.442], [9.142, 3.839, 5.706], [0.934, 6.175, 10.604], [8.24, 9.516, 4.395], [6.462, 7.675, 6.725], [0.526, 7.444, 2.691], [9.336, 0.174, 10.085], [2.678, 4.469, 5.016], [0.769, 5.148, 7.135], [5.129, 5.468, 3.944], [1.676, 6.967, 5.706], [9.5, 1.722, 7.532], [4.224, 9.136, 6.642], [5.668, 6.261, 8.802], [3.775, 6.677, 0.358], [0.967, 2.423, 6.058], [4.925, 4.644, 1.402], [5.706, 8.293, 4.44], [0.088, 10.522, 2.186], [8.929, 2.814, 10.615], [2.24, 9.143, 0.071], [4.662, 1.404, 6.174], [3.071, 5.756, 8.734], [4.095, 8.45, 9.073], [8.793, 7.326, 7.915], [7.221, 4.865, 10.643], [7.699, 7.3, 10.622], [7.223, 5.589, 5.395], [0.508, 3.233, 1.236], [3.311, 0.768, 1.312], [6.502, 2.355, 1.396], [4.39, 2.547, 3.138], [1.762, 2.117, 3.455], [5.502, 10.077, 0.784], [9.597, 9.856, 7.284], [9.234, 4.803, 8.726], [1.407, 0.458, 7.998], [3.299, 3.203, 7.582], [9.781, 1.037, 4.856], [8.526, 7.42, 2.673], [6.857, 1.633, 9.138], [9.571, 7.539, 5.373], [7.323, 9.498, 8.948], [0.946, 9.831, 4.977], [3.933, 0.981, 9.119], [10.174, 8.518, 0.144], [6.078, 7.185, 1.871], [6.927, 2.78, 4.412]], "Sn": [[8.267, 9.182, 10.663], [10.122, 1.468, 0.931], [10.269, 3.577, 7.338], [6.927, 8.693, 2.909], [5.18, 0.971, 1.976], [6.021, 3.845, 2.929], [8.171, 0.462, 8.283], [7.638, 6.074, 9.006], [2.185, 2.108, 9.171], [5.276, 10.313, 5.427], [5.22, 2.313, 7.979], [2.792, 5.183, 6.848], [8.13, 8.68, 6.428], [0.176, 0.513, 6.399], [1.619, 6.049, 3.86], [4.27, 6.383, 2.317], [4.479, 5.011, 10.12], [3.96, 10.053, 10.285], [2.378, 7.343, 9.778], [10.337, 4.379, 10.515]]}}, "structure_relaxed_by_dft": {"cubic_cell_side_angstrom": 10.712, "positions_angstrom": {"Al": [[10.613, 7.069, 1.064], [7.097, 3.018, 10.462], [5.73, 6.586, 5.288], [4.964, 7.667, 7.706], [7.683, 6.096, 1.288], [7.376, 3.863, 5.748]], "In": [[2.604, 3.213, 1.762], [8.009, 0.974, 3.884], [2.74, 8.694, 5.267], [3.079, 2.396, 5.13], [8.871, 5.871, 4.096], [10.542, 2.855, 4.056], [1.996, 0.08, 2.823], [0.563, 9.897, 9.584], [10.125, 8.994, 3.61], [10.711, 7.064, 7.123]], "O": [[0.603, 3.317, 9.045], [2.982, 3.491, 10.463], [7.648, 4.899, 2.633], [7.94, 9.969, 1.736], [3.095, 7.524, 3.506], [3.508, 10.487, 4.255], [5.463, 3.402, 9.641], [2.535, 5.198, 2.347], [1.12, 1.008, 10.573], [7.046, 10.558, 6.468], [6.106, 0.088, 3.55], [9.158, 2.097, 2.584], [10.692, 4.926, 3.868], [6.459, 3.583, 7.141], [9.481, 5.722, 1.011], [1.179, 8.196, 8.391], [4.323, 6.464, 6.438], [9.146, 3.831, 5.706], [0.932, 6.171, 10.614], [8.232, 9.509, 4.392], [6.461, 7.669, 6.726], [0.514, 7.43, 2.702], [9.331, 0.17, 10.083], [2.679, 4.464, 5.012], [0.77, 5.144, 7.129], [5.126, 5.473, 3.942], [1.682, 6.961, 5.714], [9.499, 1.723, 7.535], [4.221, 9.135, 6.638], [5.659, 6.253, 8.795], [3.776, 6.679, 0.36], [0.978, 2.423, 6.063], [4.922, 4.642, 1.399], [5.713, 8.283, 4.439], [0.086, 10.514, 2.188], [8.921, 2.808, 10.607], [2.247, 9.144, 0.085], [4.66, 1.409, 6.167], [3.067, 5.76, 8.732], [4.099, 8.445, 9.071], [8.791, 7.33, 7.913], [7.214, 4.863, 10.636], [7.691, 7.293, 10.606], [7.229, 5.593, 5.383], [0.5, 3.236, 1.245], [3.317, 0.777, 1.295], [6.493, 2.351, 1.387], [4.393, 2.542, 3.148], [1.76, 2.106, 3.446], [5.504, 10.064, 0.793], [9.595, 9.851, 7.283], [9.229, 4.804, 8.717], [1.409, 0.459, 8.007], [3.308, 3.211, 7.586], [9.782, 1.029, 4.858], [8.518, 7.424, 2.651], [6.858, 1.635, 9.129], [9.57, 7.535, 5.365], [7.304, 9.501, 8.948], [0.944, 9.821, 4.995], [3.939, 0.976, 9.11], [10.165, 8.506, 0.144], [6.075, 7.183, 1.866], [6.931, 2.783, 4.414]], "Sn": [[8.26, 9.175, 10.657], [10.114, 1.467, 0.934], [10.269, 3.575, 7.34], [6.923, 8.694, 2.903], [5.18, 0.972, 1.978], [6.012, 3.846, 2.931], [8.172, 0.461, 8.279], [7.628, 6.068, 8.989], [2.184, 2.106, 9.17], [5.272, 10.315, 5.427], [5.218, 2.309, 7.971], [2.791, 5.176, 6.847], [8.13, 8.677, 6.422], [0.184, 0.513, 6.402], [1.623, 6.045, 3.864], [4.264, 6.384, 2.312], [4.476, 5.007, 10.112], [3.969, 10.045, 10.276], [2.373, 7.338, 9.785], [10.327, 4.375, 10.515]]}}, "run_times": ["r²SCAN response to a field in our DFT code, 4 runs (97 to 100 atoms): 26 to 28 s each on one H100."]}